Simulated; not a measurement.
{"formula": "Cr2CoNi6", "space_group": "Fmmm", "property": "plasma frequency and Fermi velocity", "method": {"name": "r²SCAN", "program": "The DFT code and BoltzTraP2 26.3.1", "known_error": "In our tests on 28 metals, its plasma frequencies missed the measured ones by 13% in the median and were mostly too high, most of all in the magnets Fe and FeSn, at 1.7 and 2.6 times the measured."}, "notes": ["BoltzTraP2 interpolated the bands from 938 irreducible k-points. The sums over the Fermi surface are at 300 K, without spin–orbit coupling. The plasma frequency is Drude's, unscreened. All electrons are taken to have one mean free path λ, which isn't calculated. Correlations that make electrons heavier are left out.", "These are the figures of the magnetic order that is given, and can change much with that order.", "The remaining notes are on the crystal's structure and ground state.", "r²SCAN puts the magnetic metals Cr, Fe and Co too low in energy beside many of their compounds, so one that has been made can seem unstable, most of all where that element is among its competing phases.", "r²SCAN can give a metal moments that are too large, or that the real one lacks, and can choose the wrong order."], "caution": "The crystal's structure or ground state is in some doubt; see the notes after the results.", "values": {"plasma_frequency_eV": 3.34, "rms_fermi_velocity_1e5_m_per_s": 2.12, "resistivity_times_mean_free_path_1e-16_ohm_m2": 10.9, "lowest_plasma_frequency_eV": 3.12, "highest_plasma_frequency_eV": 3.56, "resistivity_times_mean_free_path_along_best_axis_1e-16_ohm_m2": 10.2, "resistivity_times_mean_free_path_along_worst_axis_1e-16_ohm_m2": 12.5, "spin_polarisation_of_current_percent": 38}, "structure": {"cell": {"a": 3.491, "b": 10.65, "c": 10.657}, "sites": [["Cr", "8h", 0, 0.3327, 0], ["Co", "4a", 0, 0, 0], ["Ni", "8i", 0, 0, 0.3328], ["Ni", "16m", 0, 0.1654, 0.169]], "relaxed_in": "r²SCAN", "starting_structure": "a calculated one from the Alexandria database"}, "ground_state": {"method": "r²SCAN", "program": "dft", "energy_above_hull_meV_per_atom": 74, "magnetic_order": "ferrimagnetic"}, "notes_on_the_results": {"notes": ["The plasma frequency is 3.56 eV along c, 3.33 along a and 3.12 along b, with a root mean square of 3.34.", "The resistivity times λ is 10.2 × 10⁻¹⁶ Ω m² along c, 10.2 along a and 12.5 along b, with a harmonic mean of 10.9.", "The mean plasma frequency is 2.78 eV for the majority spin and 1.86 eV for the minority spin, which add in squares. In these sums the two spins have 0.39 and 0.65 states per eV and atom, with root-mean-square velocities of 2.88 and 1.49 × 10⁵ m/s. With one relaxation time, the current's spin polarisation is 38%, in favour of the majority spin.", "The remaining notes are on the crystal's structure and ground state.", "In its magnetic order, a distortion shifts atoms by up to 0.03 Å, which is averaged out in the structure that is given."]}, "run_times": {"this_property": ["r²SCAN single point with band energies, 6 runs (9 atoms, 1,280 k-points, spin-polarised): from 34 s (bands at 168 k-points) to 64 s (bands at 469 k-points) on 16 vCPUs (AMD EPYC), summing to 5.2 min.", "BoltzTraP2, band interpolation and Boltzmann transport, 3 runs (9 atoms, 20 bands): from 8 s (350 irreducible k-points) to 14 s (938 irreducible k-points) on 4 vCPUs (AMD EPYC), summing to 31 s.", "Together these used 85 vCPU-minutes."]}}